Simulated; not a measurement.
{"step": "CNH2* → NH2* + C*", "face": "tetragonal WSi₂(112)", "about": "Part of a network of reactions for the thermal atomic layer deposition of WSi2 on itself. The slab was cut from the crystal at rev-vdW-DF2's lattice (a = 3.226, c = 7.858 Å), and is 8.4 Å thick, with its lowest 57% of atoms held and Si outermost. In rev-vdW-DF2 it had the lowest surface energy of 19 endings of 9 low-index faces that aren't polar, each in its smallest cell, at chemical potentials midway between those of the film's equilibria with its two neighbouring solids. In rev-vdW-DF2's tests of this slab with Cl, CO and an adatom, a finer k-mesh than the energies' moved an energy of adsorption by up to 0.005 eV (0.3%), a wider cell (where the site was the same) by 0.04 eV (2.4%), and more held layers by 0.09 eV (5.5%), where the percentages are of those energies' mean size. Its outer atoms shift off their symmetric places, in patterns that lie within 0.02 eV a cell of one another. The film is taken to be this form of the crystal, though it may grow in another, or be amorphous.", "method": "Plane-wave PAW DFT in our DFT code. rev-vdW-DF2 made the structures and vibrations, from starts that learned potentials proposed, and r²SCAN+rVV10, optB88-vdW and RPBE are single points on those structures. optB88-vdW is close kin to rev-vdW-DF2, so their agreement shows little, and RPBE has no dispersion, so it binds large fragments too weakly. A star marks what is adsorbed. Each fragment is alone in its cell on a clean face, where a film that grows is crowded and rough. Energies are electronic, with no zero-point energy unless they say so. The slab is W24Si60, with its lowest 48 atoms held, in a cell of 1.24 nm² by 25 Å, with a dipole correction. Its k-mesh is 2×2 shifted for structures and 3×3 for energies, which are extrapolated from a Gaussian smearing of 0.2 eV. Each energy had a search for lower electronic states. rev-vdW-DF2's also tested for a magnet, and the other methods have spin only where it found one. Wavenumbers are with the slab held still, so by the reduced mass the stretch of a bond to one of its atoms is too low, by up to about half where that atom is much the lighter. Reactants and products are each at their lowest found, and apart, from runs that aren't among those timed here. Atoms count as bonded within 1.22 times the sum of their covalent radii plus 0.1 Å, and hollows of different stacking aren't told apart.", "search": "The learned potential PET-MAD began 18 scans and 40 guesses with the bonds half made, and refined the lowest, which it also tried at 24 other places. Another learned potential climbed from 32 copies of the lowest tops. DFT tried 3 of the lowest paths, and a lower one may exist. Moves between sites and conformers are taken to be faster than the step. One calculator jumped between all these structures, which is the likely cause of any warning on its trajectory's energy.", "known_errors": ["Against 15 barriers of small molecules on Ru, Rh, Ir and NiAl, derived from measurements (three are those of functionals that match molecular beams, one of them RPBE), the mean absolute error was 0.41 eV (46% of the mean size) in rev-vdW-DF2, 0.50 (55%) in r²SCAN+rVV10, 0.35 (39%) in optB88-vdW and 0.16 (18%) in RPBE. On average rev-vdW-DF2 put the 7 from the gas 0.56 eV (77%) too low, the 5 splittings on the surface 0.29 eV (31%) too low and the 3 recombinations 0.28 eV (22%) too high. In rev-vdW-DF2, 29 differences between them of over 0.2 eV (0.87 on average) were 58% off, and 86% had the right sign. So rev-vdW-DF2 missed our pass mark (0.2 eV and 25%, with differences under 50% off and 85% right in sign). RPBE met it. Trends between faces are barely tested. No measured case had a halogen, a precursor or a large ligand, or was on Mo or a silicide.", "A random 162 steps were searched again on PET-MAD alone, about three times as hard and from another seed. In rev-vdW-DF2 its top was over 0.1 eV lower (about 14% of a typical barrier) in 24, and that much higher in 11. Only 10 of the lower ones were converged saddles that lead to the products, and those were at most 0.5 eV lower.", "As a test of the program alone, VASP made r²SCAN+rVV10 single points on the same structures for 1099 steps of smaller fragments without spin. Its barriers differed from our DFT code's by a mean 0.004 eV (0.6% of their mean size), and by at most 0.03."], "outcome": "The top is a saddle that was converged on DFT's forces, with a negative curvature along its mode. DFT relaxations from its two sides gave the structures before and after it. Those could stop at 0.05 eV/Å, so either may be a shelf and no true minimum.", "top_above_the_reactants_eV": {"rev-vdW-DF2": 0.93, "r²SCAN+rVV10": 1.0, "optB88-vdW": 0.89, "RPBE": 1.0, "range": "0.11 eV, 12% of their mean size (0.11 eV without RPBE)"}, "reaction_energy_eV": {"rev-vdW-DF2": -0.51, "r²SCAN+rVV10": -0.57, "optB88-vdW": -0.58, "RPBE": -0.53, "range": "0.07 eV, 13% of their mean size (0.07 eV without RPBE)", "signs": "agree"}, "rates": {"about": "By transition-state theory, at kT/h over the highest in free energy of the top and the two sides, with no tunnelling, diffusion or count of equivalent paths. Where two fragments meet, a constant is per site, and is to be multiplied by both coverages. The adsorbate's atoms vibrate harmonically on a rigid slab, with imaginary modes and those under 50 cm⁻¹ raised to that, which understates the entropy of what is loosely bound.", "°C": [200, 300, 400], "forward": {"rev-vdW-DF2_zero_point_change_to_the_top_eV": -0.05, "rev-vdW-DF2_prefactor_over_the_top_at_300_°C_per_s": "2.6e+12", "log10_rate_constant_per_s": {"rev-vdW-DF2": [3.0, 4.6, 5.8], "r²SCAN+rVV10": [2.2, 4.0, 5.3], "optB88-vdW": [3.4, 5.0, 6.1], "RPBE": [2.3, 4.1, 5.3], "range": [1.2, 1.0, 0.8], "range_without_RPBE": [1.2, 1.0, 0.8]}}, "backward": {"rev-vdW-DF2_zero_point_change_to_the_top_eV": 0.01, "rev-vdW-DF2_prefactor_over_the_top_at_300_°C_per_s": "1.3e+12", "log10_rate_constant_per_s": {"rev-vdW-DF2": [-3.3, -0.6, 1.3], "r²SCAN+rVV10": [-4.8, -1.8, 0.2], "optB88-vdW": [-3.7, -1.0, 1.0], "RPBE": [-4.3, -1.4, 0.6], "range": [1.5, 1.2, 1.1], "range_without_RPBE": [1.5, 1.2, 1.1]}}}, "in_rev-vdW-DF2": {"apart": {"CNH2*": "C to 2 Si and 1 W", "C*": "C to 2 Si and 1 W", "NH2*": "N to 1 Si"}, "along_the_path": {"before": {"eV_against_the_top_on_the_structures_mesh": -0.84, "parting_C1–N2_Å": 1.44, "bonded": "C to 2 Si and 1 W"}, "top": {"eV_against_the_top_on_the_structures_mesh": 0.0, "parting_C1–N2_Å": 1.96, "bonded": "C to 2 Si and 1 W; N to 1 Si"}, "after": {"eV_against_the_top_on_the_structures_mesh": -1.51, "parting_C1–N2_Å": 3.52, "bonded": "C to 2 Si and 1 W; N to 1 Si"}}, "at_the_top": {"bonds_to_the_slab_Å": {"C1–Si(s)": [1.85, 1.92], "C1–W(s)": [2.14], "N2–Si(s)": [1.89]}, "own_bonds_Å": {"N2–H3": 1.03, "N2–H4": 1.03}, "bader_charge_e": -2.03, "bader_charges_e": {"C1": -1.59, "N2": -1.19, "H3": 0.37, "H4": 0.38}, "work_function_eV": {"clean": 4.63, "with_it": 4.07}, "d_band_centre_of_the_bonded_atoms_when_clean_eV": -0.31, "largest_move_of_a_slab_atom_Å": 0.87, "wavenumbers_cm-1": "415i 156 400 453 490 535 695 819 841 1492 3281 3418", "structure_Å": "C1 0.00 0.00 0.50; N2 -1.11 -1.18 1.61; H3 -1.76 -0.73 2.27; H4 -0.37 -1.66 2.13; W(s) 0.18 -1.19 -1.27; Si(s) -0.83 1.39 -0.39; Si(s) 1.87 0.26 0.18; Si(s) -1.69 -2.12 0.07"}}, "doubts": ["Some of these results are doubtful; see the notes after them."], "notes_on_the_results": {"doubts": ["C* moves distant atoms of the slab by up to 0.41 Å, so its energy may include a change of the face itself.", "The top moves an atom of the slab by 0.87 Å, so it doesn't simply lie on the face as that was cut."]}, "run_times": ["a search for a fragment's poses with the learned potential PET-MAD (88 atoms): 213 s on 16 vCPUs (AMD EPYC).", "a search for a step's saddles with the learned potential PET-MAD (88 atoms): 1,009 s on 16 vCPUs (Intel Xeon).", "rev-vdW-DF2 search for a saddle and its ends in our DFT code, with the learned potential PET-MAD choosing the steps, 2 runs (88 atoms): 304 to 707 s each on 16 vCPUs (AMD EPYC).", "rev-vdW-DF2 relaxation of a slab in our DFT code (84 atoms): 26 s on 16 vCPUs (AMD EPYC).", "rev-vdW-DF2 single point on a slab in our DFT code, with a search for lower electronic states, 3 runs (84 to 88 atoms): 16 to 788 s each on 16 vCPUs (AMD EPYC, Intel Xeon).", "r²SCAN+rVV10 single point on a slab in our DFT code, with a search for lower electronic states, 2 runs (84 to 88 atoms): 82 to 211 s each on 16 vCPUs (AMD EPYC, Intel Xeon).", "optB88-vdW single point on a slab in our DFT code, with a search for lower electronic states, 2 runs (84 to 88 atoms): 29 to 147 s each on 16 vCPUs (AMD EPYC, Intel Xeon).", "RPBE single point on a slab in our DFT code, with a search for lower electronic states, 2 runs (84 to 88 atoms): 19 to 50 s each on 16 vCPUs (AMD EPYC).", "searches for saddles and their ends with a learned potential, and not DFT (88 atoms): 29 s on one shared H100.", "rev-vdW-DF2 force constants of an adsorbate by finite differences in our DFT code (88 atoms): 352 s on 16 vCPUs (AMD EPYC)."]}